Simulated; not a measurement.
{"formula": "LiTlRuCl6", "space_group": "P312", "property": "Bader charges", "method": {"name": "r²SCAN+rVV10, with Bader's analysis of the density", "program": "our DFT code", "known_error": "In our tests on over 100 crystals, our DFT code's and VASP's mean charges of an element differed by 0.01 e in the median, and by about 0.3 e at most, in perchlorates, where our DFT code's match a calculation with all the electrons."}, "notes": ["A Bader charge is not an oxidation state: in a salt it's usually smaller, and in an alloy it also counts how the atoms share the space.", "Our own script averages the atoms' charges, and gives any maximum of the density on a bond between two like atoms of a non-metal or metalloid to those atoms.", "The values leave out spin–orbit coupling.", "The remaining notes are on the crystal's structure and ground state.", "Without a U, the gap in r²SCAN+rVV10 of a compound with moments on an open d shell can be several times too narrow.", "The magnetic orders were compared without spin–orbit coupling, which is strong on Ru, and can change which is lowest.", "r²SCAN+rVV10 can choose the wrong magnetic order, or give one to a crystal that really has none."], "values": {"mean_charges_e": {"Li": 0.91, "Tl": 0.82, "Ru": 1.42, "Cl": -0.52}, "mean_basin_volumes_Å3": {"Li": 3.5, "Tl": 30.8, "Ru": 12.6, "Cl": 29.9}}, "structure": {"cell": {"a": 6.333, "c": 6.661}, "sites": [["Li", "1a", 0, 0, 0], ["Tl", "1d", "1/3", "2/3", 0.5], ["Ru", "1e", "2/3", "1/3", 0], ["Cl", "6l", 0.3533, 0.0489, 0.7955]], "relaxed_in": "r²SCAN+rVV10", "starting_structure": "a calculated one from the Alexandria database"}, "ground_state": {"method": "r²SCAN+rVV10", "program": "our DFT code", "energy_above_hull_meV_per_atom": 58, "magnetic_order": "antiferromagnetic"}, "notes_on_the_results": {"notes": ["The basins leave out 2% of the cell, where the density is under 0.001 electrons per bohr³."]}, "run_times": {"this_property": ["Our DFT code, r²SCAN+rVV10 single point with Bader charges (18 atoms, 96 k-points, spin-polarised): 50 s on 16 vCPUs (Intel Xeon)."]}}